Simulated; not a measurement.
{"formula": "BaSr2O3", "space_group": "Immm", "property": "point defect", "of": {"defect": "K on Ba's site"}, "method": {"name": "HSE06 supercell at one k-point, with the atoms held where r²SCAN left them after a search in PBEsol, and corrected for its size", "program": "VASP 6.6.1, with our DFT code for the band gap and the permittivities, and pydefect 0.10.1 for the correction", "known_error": "Only two deep acceptors' levels were checked, which were 0.06 and 0.13 eV deeper than measured; it binds localised holes less deeply than our study in r²SCAN, by up to 2 eV in the widest gaps."}, "notes": ["Charges from +1 to −1 were calculated, in a supercell of 54 atoms whose images lie 11.2 Å apart. There, at one mean-value k-point, away from Γ, VASP relaxed ten defect structures with PBEsol, and then, with r²SCAN, the best at each charge that the defect held. A relaxation stops, often at its first step in the second functional, once it is predicted to gain under 4 meV more in the first or 8 meV in the second, and that gain is counted. One that runs out of steps may have up to 50 meV left. The size correction (after Kumagai and Oba) uses a static permittivity of 24 to 33 by axis.", "Only the nearest neighbours are listed, so longer bonds may be left out.", "The remaining notes are on the crystal's structure and ground state.", "The gap in r²SCAN is typically 20 to 30% too narrow, by our tests."], "caution": "Some of these results are doubtful; see the notes after them.", "values": {"host_band_gap_eV": 3.92, "stable_charges": [0, -1], "further_charges_may_be_stable": true, "transition_levels": [{"charges": "0/-1", "above_valence_band_eV": null, "below_conduction_band_eV": null}]}, "structure": {"cell": {"a": 3.726, "b": 5.301, "c": 11.267}, "sites": [["Ba", "2a", 0, 0, 0], ["Sr", "4i", 0, 0, 0.3316], ["O", "2d", 0.5, 0, 0.5], ["O", "4j", 0.5, 0, 0.1783]], "relaxed_in": "r²SCAN", "starting_structure": "a calculated one from the Alexandria database"}, "ground_state": {"method": "r²SCAN", "program": "our DFT code", "energy_above_hull_meV_per_atom": 25, "magnetic_order": "none"}, "notes_on_the_results": {"notes": ["VASP then ran HSE06 on two of the defect's structures and on the perfect cell, with the atoms held. Those are the states that were stable in r²SCAN or might become so, and the hybrid hasn't tested any other charge. The valence-band top is the perfect cell's highest level, moved by r²SCAN's step from its k-point to the true top, and the gap of 3.9 eV is HSE06's by our DFT code.", "As the Fermi level rises through the gap, the defect's charge goes from 0 to −1. (0/−1) isn't settled: at a charge of 0, the study in r²SCAN, with self-interaction taken out, traps its hole, and the hybrid binds it less than that study does, and by under 0.6 eV if at all, on a structure from that study. It isn't known whether the defect can turn positive.", "Counting from the valence-band top, the study from r²SCAN's energies, in the same gap, has (0/−1) at 0.62 eV. That study's energy at a charge of 0 isn't plain r²SCAN's, whose self-interaction tends to spread a carrier. The trapped hole's energy is taken from its orbital, as calculated in the same structure without that carrier.", "At a charge of −1, it has 6 O at 2.69 to 2.82 Å, where Ba had 6 O at 2.65 to 2.74 Å.", "With self-interaction taken out, the study in r²SCAN traps a hole 0.62 eV from the valence-band top, at a charge of 0. Methods can differ by half an eV or more on such a carrier, even on one structure.", "These further numbers aren't settled. A state at a charge of 0 isn't counted, since a carrier is bound less than in r²SCAN with its self-interaction taken out. If it is counted, then by HSE06's own states, at 0 and −1, (0/−1) lies 0.28 eV above the valence-band top.", "No starting structure put a second hole into the first one's distortion, so a state with two may lie lower than any here, which would deepen its level or add one.", "HSE06 often makes so wide a gap too narrow, by a few tenths of an eV or, in the widest, by over 2 eV, so levels may lie further from one edge or both than is given, and one just inside the true gap may be missed.", "Another form of this crystal is 4 meV per atom lower, so this one may be unstable to a distortion that this supercell can't hold."]}, "run_times": {"this_property": ["Our DFT code, r²SCAN single point (6 atoms, 72 k-points): 7 s on 4 vCPUs (AMD EPYC).", "Our DFT code, HSE06 single point with band energies (6 atoms, 72 k-points, bands at 1 k-point): 9 s on 16 vCPUs (AMD EPYC).", "Our DFT code, r²SCAN single point with band energies (6 atoms, 243 k-points, bands at 4 k-points): 8 s on 4 vCPUs (AMD EPYC).", "Our DFT code, r²SCAN DFPT Γ-point phonons, permittivity and Born charges with their ground state (6 atoms, 135 k-points, further k-points of its own for the field's response): 19 s on 16 vCPUs (AMD EPYC).", "pydefect, finite-size charge corrections, 14 runs: 2 to 4 s each on 4 vCPUs (AMD EPYC), summing to 41 s.", "Its runs, timed or not, include those on the perfect crystal, and the semilocal search for the defect's structures."]}}